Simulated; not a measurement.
{"series": "Crystals in Cmcm with 2+2+4 In, 2 Ni and 2 X in the primitive cell: Hall coefficients", "what_changes": "the element X, and at times its site or the structure's type", "about": "These values are gathered from the members' own records, and the series may have further members that aren't given here. A pair of members is compared in the methods that have both. The methods disagree on it if two put it in opposite orders, each by more than any stated margin, and it's otherwise too close to tell if one is within that margin. Signs are counted likewise. A percentage is null where the mean size is within the margin. Agreement between methods doesn't show that they're right.", "quantities": [{"quantity": "the mean weak-field Hall coefficient at 295 K, for equal mean free paths, in 1e-10 m³/C", "methods_and_checks": ["Plane-wave PAW DFT, on perfect crystals at zero pressure, some of which may really be disordered, or stable only at another pressure or temperature. The main method is r²SCAN. Every method takes the main one's 0 K lattice. The transport is semiclassical, and the scattering isn't calculated: all states are assumed to have equal paths. The mean is a third of the Hall tensor's trace, and is negative for electrons. Our Hall coefficients missed their lab check, which was fixed beforehand for equal paths. In 15 nonmagnetic compounds at room temperature, two of them silicides and none an aluminide, the main method's differed from the measured ones by a median 59%, with one sign wrong, and 5 of 14 elements' signs were wrong too. For equal times the compounds' differed by 57%, with no sign wrong. With the phonons' own scattering they differed by 39%, with no sign wrong, in the 14 that gave a value. Most of the measurements are of films or were read off figures, and three doubtful ones were left out. Other studies of three of our worst misses, which we looked for only afterwards, differ from those used by up to tenfold and lie nearer to ours, so these figures may overstate our errors up to twofold."], "members": [{"member": "CaNiIn4 (Cmcm)", "note": "In HSE06 the program warned of a possible lower state, with a gap or unpaired spins, though true metals can get that warning too. None was searched for.", "r²SCAN": 1.86, "PBEsol": 1.61, "LAK": 1.95, "HSE06": 2.1, "r²SCAN with spin–orbit coupling": 1.82}, {"member": "SrNiIn4 (Cmcm)", "note": "In HSE06 the program warned of a possible lower state, with a gap or unpaired spins, though true metals can get that warning too. None was searched for. In r²SCAN its bands' parts of the mean Hall coefficient for equal paths nearly cancel, so unequal scattering could change even its sign.", "r²SCAN": 0.306, "PBEsol": 0.385, "LAK": 0.721, "HSE06": 0.589, "r²SCAN with spin–orbit coupling": 0.223}, {"member": "LaNiIn4 (Cmcm)", "note": "In HSE06 the program warned of a possible lower state, with a gap or unpaired spins, though true metals can get that warning too. None was searched for. For a field along at least one axis, the Hall coefficient's sign depends on the scattering.", "r²SCAN": 2.25, "PBEsol": 2.31, "LAK": 2.63, "HSE06": 3.21, "r²SCAN with spin–orbit coupling": 2.24}], "agreement": {"margin": 0.05, "all methods": {"on_each_member's_sign": {"agree": 3, "disagree": 0}, "on_each_pair's_order": {"agree": 3, "disagree": 0}}, "PBEsol against r²SCAN": {"on_each_member's_sign": {"agree": 3, "disagree": 0}, "on_each_pair's_order": {"agree": 3, "disagree": 0}, "mean_difference": -0.037, "mean_absolute_difference_as_percent_of_the_mean_size": 8.8, "mean_absolute_difference_in_changes_between_members_as_percent_of_their_mean_size": 16.9}, "LAK against r²SCAN": {"on_each_member's_sign": {"agree": 3, "disagree": 0}, "on_each_pair's_order": {"agree": 3, "disagree": 0}, "mean_difference": 0.295, "mean_absolute_difference_as_percent_of_the_mean_size": 20.0, "mean_absolute_difference_in_changes_between_members_as_percent_of_their_mean_size": 16.7}, "HSE06 against r²SCAN": {"on_each_member's_sign": {"agree": 3, "disagree": 0}, "on_each_pair's_order": {"agree": 3, "disagree": 0}, "mean_difference": 0.494, "mean_absolute_difference_as_percent_of_the_mean_size": 33.6, "mean_absolute_difference_in_changes_between_members_as_percent_of_their_mean_size": 37.0}, "r²SCAN with spin–orbit coupling against r²SCAN": {"on_each_member's_sign": {"agree": 3, "disagree": 0}, "on_each_pair's_order": {"agree": 3, "disagree": 0}, "mean_difference": -0.0443, "mean_absolute_difference_as_percent_of_the_mean_size": 3.0, "mean_absolute_difference_in_changes_between_members_as_percent_of_their_mean_size": 3.8}}}, {"quantity": "the mean weak-field Hall coefficient at 295 K, for equal relaxation times, in 1e-10 m³/C", "methods_and_checks": ["Plane-wave PAW DFT, on perfect crystals at zero pressure, some of which may really be disordered, or stable only at another pressure or temperature. The main method is r²SCAN. Every method takes the main one's 0 K lattice. The transport is semiclassical, and the scattering isn't calculated: all states are assumed to have equal times. The mean is a third of the Hall tensor's trace, and is negative for electrons. Our Hall coefficients missed their lab check, which was fixed beforehand for equal paths. In 15 nonmagnetic compounds at room temperature, two of them silicides and none an aluminide, the main method's differed from the measured ones by a median 59%, with one sign wrong, and 5 of 14 elements' signs were wrong too. For equal times the compounds' differed by 57%, with no sign wrong. With the phonons' own scattering they differed by 39%, with no sign wrong, in the 14 that gave a value. Most of the measurements are of films or were read off figures, and three doubtful ones were left out. Other studies of three of our worst misses, which we looked for only afterwards, differ from those used by up to tenfold and lie nearer to ours, so these figures may overstate our errors up to twofold."], "members": [{"member": "CaNiIn4 (Cmcm)", "note": "In HSE06 the program warned of a possible lower state, with a gap or unpaired spins, though true metals can get that warning too. None was searched for.", "r²SCAN": 1.25, "PBEsol": 1.32, "LAK": 0.992, "HSE06": 1.17, "r²SCAN with spin–orbit coupling": 1.13}, {"member": "SrNiIn4 (Cmcm)", "note": "In HSE06 the program warned of a possible lower state, with a gap or unpaired spins, though true metals can get that warning too. None was searched for. In r²SCAN its bands' parts of the mean Hall coefficient for equal paths nearly cancel, so unequal scattering could change even its sign.", "r²SCAN": 0.956, "PBEsol": 1.36, "LAK": 0.58, "HSE06": 0.479, "r²SCAN with spin–orbit coupling": 0.977}, {"member": "LaNiIn4 (Cmcm)", "note": "In HSE06 the program warned of a possible lower state, with a gap or unpaired spins, though true metals can get that warning too. None was searched for. For a field along at least one axis, the Hall coefficient's sign depends on the scattering.", "r²SCAN": 1.75, "PBEsol": 1.92, "LAK": 2.17, "HSE06": 2.33, "r²SCAN with spin–orbit coupling": 1.86}], "agreement": {"margin": 0.05, "all methods": {"on_each_member's_sign": {"agree": 3, "disagree": 0}, "on_each_pair's_order": {"agree": 2, "disagree": 0, "too_close_to_tell": 1}}, "PBEsol against r²SCAN": {"on_each_member's_sign": {"agree": 3, "disagree": 0}, "on_each_pair's_order": {"agree": 2, "disagree": 0, "too_close_to_tell": 1}, "mean_difference": 0.215, "mean_absolute_difference_as_percent_of_the_mean_size": 16.3, "mean_absolute_difference_in_changes_between_members_as_percent_of_their_mean_size": 42.1}, "LAK against r²SCAN": {"on_each_member's_sign": {"agree": 3, "disagree": 0}, "on_each_pair's_order": {"agree": 3, "disagree": 0}, "mean_difference": -0.0713, "mean_absolute_difference_as_percent_of_the_mean_size": 26.6, "mean_absolute_difference_in_changes_between_members_as_percent_of_their_mean_size": 100.3}, "HSE06 against r²SCAN": {"on_each_member's_sign": {"agree": 3, "disagree": 0}, "on_each_pair's_order": {"agree": 3, "disagree": 0}, "mean_difference": 0.00767, "mean_absolute_difference_as_percent_of_the_mean_size": 28.7, "mean_absolute_difference_in_changes_between_members_as_percent_of_their_mean_size": 133.1}, "r²SCAN with spin–orbit coupling against r²SCAN": {"on_each_member's_sign": {"agree": 3, "disagree": 0}, "on_each_pair's_order": {"agree": 3, "disagree": 0}, "mean_difference": 0.00367, "mean_absolute_difference_as_percent_of_the_mean_size": 6.3, "mean_absolute_difference_in_changes_between_members_as_percent_of_their_mean_size": 29.0}}}, {"quantity": "the transverse magnetoresistance at 295 K, in 10 T and for a path of 10 nm, in %", "methods_and_checks": ["Plane-wave PAW DFT, on perfect crystals at zero pressure, some of which may really be disordered, or stable only at another pressure or temperature. The main method is r²SCAN. Every method takes the main one's 0 K lattice. The transport is semiclassical, and the scattering isn't calculated: all states are assumed to have equal paths. It's a mean over three axes at right angles, and has no lab check."], "members": [{"member": "CaNiIn4 (Cmcm)", "note": "In HSE06 the program warned of a possible lower state, with a gap or unpaired spins, though true metals can get that warning too. None was searched for.", "r²SCAN": 3.1, "PBEsol": 3.4, "LAK": 2.8, "HSE06": 3.1, "r²SCAN with spin–orbit coupling": 3.7}, {"member": "SrNiIn4 (Cmcm)", "note": "In HSE06 the program warned of a possible lower state, with a gap or unpaired spins, though true metals can get that warning too. None was searched for.", "r²SCAN": 3.8, "PBEsol": 4.0, "LAK": 3.6, "HSE06": 3.7, "r²SCAN with spin–orbit coupling": 4.5}, {"member": "LaNiIn4 (Cmcm)", "note": "In HSE06 the program warned of a possible lower state, with a gap or unpaired spins, though true metals can get that warning too. None was searched for.", "r²SCAN": 3.0, "PBEsol": 3.3, "LAK": 2.9, "HSE06": 3.2, "r²SCAN with spin–orbit coupling": 3.6}], "agreement": {"margin": 0.01, "all methods": {"on_each_member's_sign": {"agree": 3, "disagree": 0}, "on_each_pair's_order": {"agree": 2, "disagree": 1}}, "PBEsol against r²SCAN": {"on_each_member's_sign": {"agree": 3, "disagree": 0}, "on_each_pair's_order": {"agree": 3, "disagree": 0}, "mean_difference": 0.267, "mean_absolute_difference_as_percent_of_the_mean_size": 8.1, "mean_absolute_difference_in_changes_between_members_as_percent_of_their_mean_size": 12.5}, "LAK against r²SCAN": {"on_each_member's_sign": {"agree": 3, "disagree": 0}, "on_each_pair's_order": {"agree": 2, "disagree": 1}, "mean_difference": -0.2, "mean_absolute_difference_as_percent_of_the_mean_size": 6.1, "mean_absolute_difference_in_changes_between_members_as_percent_of_their_mean_size": 25.0}, "HSE06 against r²SCAN": {"on_each_member's_sign": {"agree": 3, "disagree": 0}, "on_each_pair's_order": {"agree": 2, "disagree": 1}, "mean_difference": 0.0333, "mean_absolute_difference_as_percent_of_the_mean_size": 3.0, "mean_absolute_difference_in_changes_between_members_as_percent_of_their_mean_size": 37.5}, "r²SCAN with spin–orbit coupling against r²SCAN": {"on_each_member's_sign": {"agree": 3, "disagree": 0}, "on_each_pair's_order": {"agree": 3, "disagree": 0}, "mean_difference": 0.633, "mean_absolute_difference_as_percent_of_the_mean_size": 19.2, "mean_absolute_difference_in_changes_between_members_as_percent_of_their_mean_size": 12.5}}}]}